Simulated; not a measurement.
{"material": "Im-3m Nb(111) on P6₃/mmc Zn(0001)", "family": "joints between two conductors", "design": {"substrate": "Zn", "film": "Nb", "fit": 1}, "method": "One abrupt interface between two stoichiometric slabs in vacuum, at 0 K, with the film strained to the substrate. Indices are on the axes of each space group's standard setting. Each crystal was relaxed beforehand in r²SCAN+rVV10 in VASP. The learned potential PET-MAD ranked its faces and endings, and with D3 chose the arrangement, and but for magnetic metals and some other magnets set the film's thinning and inner displacements and each slab's far face, which DFT holds as they are. r²SCAN+rVV10 in our DFT code (PAW, 480 eV, dipole correction) relaxed up to 6 Å on each side of the interface, and the same atoms of each slab alone, for up to three pairs of endings. The values are those of the pair with the highest work of separation less the cost of its two cuts, which is the potential's less what the bare slabs gain in DFT.", "check_against_measurements": {"summary": "The works were compared with published values for 30 pairs. The 6 pairs of solid elements, whose values rest on estimated surface energies, were 0.27 J/m² off (root mean square), but the 24 of a metal on a carbide, nitride or boride, mostly measured as liquid drops and then raised by 28% (the median by which the solid metals' calculated surface energies exceed their liquids' measured surface tensions), were 1.3 J/m² too high on average, and their differences hardly beat predicting none (1.15 against 1.26 J/m²). The work functions of 41 faces, nearly all of elements, were 0.31 eV off, and 0.11 eV too low on average. Works between other compounds, and the distance, are unchecked. About a fifth of the library was added after this comparison: most of its magnets, ordered alloys and semimetals, every crystal of over 24 atoms, and those with Pr, Nd or a noble gas.", "properties": {"work of separation": {"bar": "missed, with an error in a change of 1.18 J/m², against a bar of 0.45 and 1.44 for predicting no change", "least_change_taken_as_resolved": "1.45 J/m²"}, "contact potential": {"bar": "missed, with an error in a change of 0.41 eV, against a bar of 0.30 and 0.82 for predicting no change", "least_change_taken_as_resolved": "0.45 eV"}}}, "warnings": ["Nothing tests how far the two crystals would react in time, or whether this interface could be grown. Other faces, endings or oxygen contents can give very different values."], "caution": "Some of these results are doubtful; see the notes after them.", "substrate": {"formula": "Zn", "space_group": "P6_3/mmc", "lattice_lengths_A": [2.628, 2.628, 4.727], "face": "(0001)", "cells_in_the_ending": 1, "outer_planes_before_relaxing": "Zn, Zn at 2.4 Å", "bare_work_function_eV": 4.23}, "film": {"formula": "Nb", "space_group": "Im-3m", "lattice_lengths_A": [3.294, 3.294, 3.294], "face": "(111)", "cells_in_the_ending": 1, "outer_planes_before_relaxing": "Nb, Nb at 1.0 Å, Nb at 1.9 Å, Nb at 2.9 Å", "note": "The lattice lengths are the unstrained crystal's, and the bare levels the strained film's.", "bare_work_function_eV": 3.78}, "fit": "1 cell of Nb(111) on 3 of Zn(0001), with [1-10] along [1-100], in 17.9 Å² and 28 atoms; the film is strained by −2.3% and −2.3% in the plane and +4.1% along its normal", "values": {"work_of_separation_J_per_m2": 3.08, "shortest_distance_across_A": 2.64, "contact_potential_eV": -0.45}, "standard_errors": {}, "definitions": {"work_of_separation_J_per_m2": "The energy to part the interface into two relaxed slabs, with the film still strained.", "shortest_distance_across_A": "The shortest distance between an atom of the substrate and one of the film.", "contact_potential_eV": "The film's work function less the substrate's, on the bare faces that join."}, "search": ["the learned potential PET-MAD, with D3's dispersion, relaxed 32 placings, and has a work of separation of 3.58 J/m² for this one", "Zn ends, before relaxing and in one cell of its face, in Zn, Zn at 2.4 Å"], "other_endings": [], "bonding": "shortest distance across 2.64 Å (Nb–Zn, the film's atom first); contacts within 1.17 times their covalent radii and 0.7 Å of both atoms' shortest: Nb–Zn 66.9 per nm² at 2.64–3.25 Å", "structure": {"cell_A": [[0.0, 4.551, 0.0], [-3.942, -2.276, 0.0], [0.0, 0.0, 38.4]], "symbols": "Zn Zn Zn Zn Zn Zn Zn Zn Zn Zn Zn Zn Zn Zn Zn Nb Nb Nb Nb Nb Nb Nb Nb Nb Nb Nb Nb Nb", "substrate_atoms": 15, "positions_from_the_learned_potential_A": [[-1.32, 0.76, 7.65], [-2.63, 1.52, 10.02], [-1.31, 0.76, 12.32], [-2.55, 1.52, 15.16], [-1.86, 0.51, 18.42], [-2.64, -1.52, 7.65], [-0.0, 1.52, 10.02], [-2.63, -1.52, 12.32], [-3.91, -0.8, 14.56], [-3.17, -1.77, 17.46], [-0.01, 3.03, 7.65], [-1.32, -0.76, 10.02], [0.0, 3.03, 12.32], [-1.33, -0.72, 14.5], [-0.54, 2.76, 16.66], [-0.55, 2.79, 30.75], [-1.85, 0.51, 30.01], [-3.17, -1.76, 29.16], [-0.54, 2.79, 28.06], [-1.86, 0.51, 27.12], [-3.17, -1.76, 26.12], [-0.54, 2.79, 25.15], [-1.86, 0.51, 24.18], [-3.18, -1.77, 23.15], [-0.55, 2.78, 22.18], [-1.87, 0.51, 21.18], [-3.18, -1.77, 20.18], [-0.56, 2.79, 19.3]], "relaxed_positions_A": [[-1.32, 0.76, 7.65], [-2.63, 1.52, 10.02], [-1.31, 0.76, 12.32], [-2.57, 1.53, 15.08], [-1.83, 0.47, 18.35], [-2.64, -1.52, 7.65], [-0.0, 1.52, 10.02], [-2.63, -1.52, 12.32], [-3.92, -0.82, 14.59], [-3.13, -1.78, 17.45], [-0.01, 3.03, 7.65], [-1.32, -0.76, 10.02], [0.0, 3.03, 12.32], [-1.35, -0.72, 14.52], [-0.51, 2.79, 16.68], [-0.51, 2.84, 30.75], [-1.81, 0.56, 30.01], [-3.13, -1.71, 29.15], [-0.5, 2.84, 28.06], [-1.82, 0.56, 27.11], [-3.13, -1.71, 26.11], [-0.5, 2.84, 25.14], [-1.83, 0.53, 24.17], [-3.15, -1.76, 23.12], [-0.53, 2.78, 22.19], [-1.85, 0.5, 21.17], [-3.16, -1.78, 20.18], [-0.53, 2.75, 19.31]], "largest_force_eV_per_A": 0.031}, "notes_on_the_results": {"warnings": ["The joined cell has rearranged, moving an atom of Zn in Zn by 1.4 Å, and another search could end elsewhere."]}, "run_times": ["structure search with the learned potential PET-MAD and D3 (28 atoms): 79 s on 16 vCPUs (AMD EPYC).", "r²SCAN+rVV10 relaxation of a slab in our DFT code, 3 runs (13 to 28 atoms): 14 to 49 s each on 16 vCPUs (AMD EPYC, Intel Xeon).", "r²SCAN+rVV10 single point of a slab in our DFT code, 3 runs (13 to 28 atoms): 9 to 36 s each on 16 vCPUs (AMD EPYC)."]}